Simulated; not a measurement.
{"formula": "RbPF6", "space_group": "R-3m", "property": "effective masses", "method": {"name": "r²SCAN without spin–orbit coupling or phonons, as the bare bands' conductivity masses, averaged over each edge's carriers at 300 K", "program": "The DFT code and BoltzTraP2 26.3.1", "known_error": "We have no test on bands as narrow as its holes', whose masses depend strongly on the functional, and whose real carriers often hop as small polarons, while in our tests the electrons' masses of 12 semiconductors were 8% off HSE06's."}, "notes": ["A carrier's mass is the harmonic mean over directions.", "The distance to the next band is the least at one k-point, among the states within 0.1 eV of the edge.", "Spin–orbit coupling splits a degenerate valence top, and can make the holes' density-of-states mass lighter.", "Coordinates of k are in the reciprocal axes of the conventional cell.", "The remaining notes are on the crystal's structure and ground state.", "The gap of a halide in r²SCAN is typically 25 to 35% too narrow, by our tests."], "caution": "The crystal's structure or ground state is in some doubt; see the notes after the results.", "structure": {"cell": {"a": 5.33, "c": 14.421}, "sites": [["Rb", "3a", 0, 0, 0], ["P", "3b", 0, 0, 0.5], ["F", "18h", 0.1431, 0.8569, 0.4353]], "relaxed_in": "r²SCAN", "starting_structure": "a calculated one from the Alexandria database"}, "values": {"electron_mass_mₑ": 0.59, "electron_density_of_states_mass_mₑ": 0.59, "effective_density_of_conduction_states_at_300_K_per_cm3": 1.1e+19, "conduction_bottom_at": "Γ", "distance_to_the_next_conduction_band_eV": 2.67, "hole_mass_mₑ": 8.9, "hole_masses_by_direction_mₑ": {"in the ab plane": 10, "along c": 7.0}, "hole_density_of_states_mass_mₑ": 17, "effective_density_of_valence_states_at_300_K_per_cm3": 1.7e+21, "valence_top_at": "zone-boundary point k = (0, 0, 1.5)", "distance_to_the_next_valence_band_eV": 0.0}, "ground_state": {"method": "r²SCAN", "program": "dft", "energy_above_hull_meV_per_atom": 6, "magnetic_order": "none"}, "notes_on_the_results": {"notes": ["Two bands meet at the valence top, to within 5 meV.", "The remaining notes are on the crystal's structure and ground state.", "The crystal lies 6 meV per atom above another structure of this formula, one built by analogy with a form of KPF₆, in space group R-3."]}, "run_times": {"this_property": ["r²SCAN single point with band energies, 2 runs (8 atoms, 108 k-points): 10 s (bands at 64 k-points) and 14 s (bands at 55 k-points) on 4 vCPUs (Intel Xeon).", "r²SCAN single point with band energies, 3 runs (8 atoms, 108 k-points): from 6 s (bands at 269 k-points) to 9 s (bands at 320 k-points) on 16 vCPUs (Intel Xeon), summing to 22 s.", "BoltzTraP2, band interpolation and Boltzmann transport (8 atoms, 4 bands, 348 irreducible k-points): 8 s on 4 vCPUs (AMD EPYC).", "Together these used 8.0 vCPU-minutes."]}}